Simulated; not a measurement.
{"formula": "WMoSeS3", "space_group": "P3m1", "property": "Seebeck coefficient against doping and temperature", "of": {"carriers": "holes"}, "method": {"name": "Boltzmann equation at a constant relaxation time, on HSE06's bands with spin–orbit coupling, as our own script fitted them to its levels and r²SCAN's", "program": "The DFT code and BoltzTraP2 26.3.1", "known_error": "In our tests on 16 doped crystals with gaps under 1 eV in r²SCAN, it missed 66 measured coefficients by 20 μV/K in the median, and nine in ten by under 70. Our checks add no k-points between the lines that a note describes, so a value can occasionally be off by several times what they show, above all where many bands cross near an edge, as in a supercell."}, "notes": ["Each mass is that of one parabolic band with as many holes and the same conductivity or Seebeck coefficient. Those are of the holes alone, and count the undoped crystal's own among them.", "While one sign of carrier conducts, the coefficient depends on how the relaxation time changes with energy, and not on its length. The second set of values has scattering in proportion to the density of states, which in doped crystals missed measurements by more, nearly always falling short, and sometimes had the wrong sign.", "Doping only moves the Fermi level in the static crystal's bands, which is crude at 10²¹ per cm³. Phonon drag and polarons are left out, and whether the crystal can be so doped or so heated isn't calculated."], "caution": "Some of these results are doubtful; see the notes after them.", "structure": {"cell": {"a": 3.201, "c": 25.276}, "sites": [["W", "1a", 0, 0, 0], ["W", "1b", "1/3", "2/3", 0.2461], ["Mo", "1a", 0, 0, 0.4917], ["Mo", "1b", "1/3", "2/3", 0.7455], ["Se", "1a", 0, 0, 0.6784], ["Se", "1a", 0, 0, 0.8125], ["S", "1a", 0, 0, 0.1847], ["S", "1a", 0, 0, 0.3075], ["S", "1b", "1/3", "2/3", 0.0614], ["S", "1b", "1/3", "2/3", 0.4305], ["S", "1b", "1/3", "2/3", 0.5529], ["S", "1b", "1/3", "2/3", 0.9386]], "relaxed_in": "r²SCAN+rVV10", "starting_structure": "a calculated one from the Alexandria database"}, "values": {"net_doping_per_cm3": [1e+18, 1e+19, 1e+20, 1e+21], "seebeck_coefficient_microvolt_per_K": {"300 K": [488, 293, 116, 33], "600 K": [575, 377, 188, 70], "900 K": [605, 435, 244, 102]}, "seebeck_coefficient_with_scattering_by_density_of_states_microvolt_per_K": {"300 K": [436, 245, 94, 2], "600 K": [528, 332, 145, 12], "900 K": [533, 376, 183, 31]}, "seebeck_coefficient_by_axis_microvolt_per_K": {"a": {"300 K": [493, 297, 116, 33], "600 K": [574, 376, 185, 68], "900 K": [600, 431, 239, 100]}, "c": {"300 K": [393, 199, 85, null], "600 K": [612, 422, 291, null], "900 K": [717, 523, 335, null]}}, "conductivity_over_relaxation_time_1e18_per_ohm_m_s": {"300 K": [0.032, 0.32, 3.0, 24], "600 K": [0.03, 0.29, 2.9, 23], "900 K": [0.028, 0.27, 2.7, 22]}, "conductivity_over_relaxation_time_by_axis_1e18_per_ohm_m_s": {"a": {"300 K": [0.046, 0.46, 4.4, 32], "600 K": [0.043, 0.43, 4.1, 31], "900 K": [0.04, 0.39, 3.8, 30]}, "c": {"300 K": [0.0045, 0.039, 0.15, null], "600 K": [0.0029, 0.028, 0.27, null], "900 K": [0.0038, 0.038, 0.41, null]}}, "undoped_seebeck_coefficient_microvolt_per_K": {"600 K": -204, "900 K": -131}, "undoped_seebeck_coefficient_with_scattering_by_density_of_states_microvolt_per_K": {"600 K": -396, "900 K": -292}, "undoped_seebeck_coefficient_by_axis_microvolt_per_K": {"a": {"600 K": -222, "900 K": -149}, "c": {"600 K": 1122, "900 K": 789}}, "undoped_conductivity_over_relaxation_time_1e18_per_ohm_m_s": {"600 K": 0.00013, "900 K": 0.0074}, "undoped_conductivity_over_relaxation_time_by_axis_1e18_per_ohm_m_s": {"a": {"600 K": 0.0002, "900 K": 0.011}, "c": {"600 K": 5.4e-06, "900 K": 0.00044}}, "undoped_carriers_of_each_sign_per_cm3": {"600 K": 1800000000000000.0, "900 K": 1.1e+17}, "fermi_level_below_the_valence_band_top_eV": {"300 K": [-0.08, -0.02, 0.07, 0.34], "600 K": [-0.22, -0.1, 0.04, 0.32], "900 K": [-0.38, -0.2, 0.0, 0.3]}, "conductivity_mass_in_electron_masses": {"300 K": [0.88, 0.89, 0.94, 1.2], "600 K": [0.95, 0.96, 0.99, 1.2], "900 K": [1.0, 1.0, 1.1, 1.3]}, "seebeck_mass_in_electron_masses": {"300 K": [0.96, 0.96, 0.93, 1.1], "600 K": [0.94, 0.94, 0.94, 1.2], "900 K": [0.98, 0.98, 1.0, 1.2]}, "highest_power_factor_over_relaxation_time_1e10_W_per_m_K2_s": {"300 K": 4.3, "600 K": 11, "900 K": 23}, "doping_at_that_power_factor_per_cm3": {"300 K": 6e+19, "600 K": 1e+21, "900 K": 1e+21}, "seebeck_coefficient_at_that_power_factor_microvolt_per_K": {"300 K": 152, "600 K": 70, "900 K": 102}, "with_a_coefficient_of_at_least_100_microvolt_per_K": {"highest_power_factor_over_relaxation_time_1e10_W_per_m_K2_s": {"600 K": 11}, "doping_at_that_power_factor_per_cm3": {"600 K": 4e+20}, "seebeck_coefficient_at_that_power_factor_microvolt_per_K": {"600 K": 101}}, "gap_of_these_bands_eV": 1.08}, "ground_state": {"method": "r²SCAN+rVV10", "program": "dft", "energy_above_hull_meV_per_atom": 10, "magnetic_order": "none"}, "notes_on_the_results": {"notes": ["The bands are r²SCAN's, corrected by a fit to HSE06's own levels at 47 k-points. Near the edges the fit misses a point that is left out of it by about 6 meV, on average.", "The bands have a gap of 1.08 eV, against a gap of 0.76 eV in r²SCAN with spin–orbit coupling.", "The sums count the calculated bands' states within 1.2 eV of the band edges, with BoltzTraP2's limit on the Fermi function's argument (fd._FD_XMAX) set to 60. For the second set, our script finds the mean squared velocity at each energy in bins of 0.005 meV, on up to eight randomly shifted k-meshes.", "BoltzTraP2 interpolated the bands from 516 k-points that symmetry leaves distinct, and misses further points near the edges by about 1 meV. The crystal's lattice planes lie up to 25.3 Å apart, so each k-point near a band edge was put on a line of 16 across the zone, at right angles to those planes. As a check, the sums were repeated with lines of half as many, and with a Fourier series that is smoother from one line to the next, each time with other random shifts. That changes the given tables of Seebeck coefficients and conductivities by 4% or less, with a coefficient's size taken as at least 86 μV/K and at most 500. Any that it changes by over 5%, or doesn't give, is null, as is an axis's coefficient wherever its conductivity is. So is any mass or power factor that rests on one, or itself changes by over 10%, or whose best doping isn't settled.", "The undoped crystal's own electrons and holes change the coefficient by 10 μV/K or more up to 10¹⁸ per cm³ at 900 K, and the second set's often at heavier doping and lower temperature too. Those values hang on the gap, and on giving electrons and holes the same relaxation time.", "The undoped values hang on the gap, and the coefficient above all on the assumption that electrons and holes have the same relaxation time. At 600 K they hold only for a perfect crystal, since a real one's defects can outnumber so few carriers. At 300 K so few carriers cross the gap that they aren't given.", "The values without an axis are for grains of all orientations side by side. It can conduct under 5% as well along c as it does at best, so the coefficient there is of little use, and a few carriers of the other sign can set it.", "The highest power factor is sought among the dopings of 10¹⁷ to 10²¹ per cm³ that give the coefficient the carriers' own sign, and leave the Fermi level within 0.5 eV of the gap. At 600 and 900 K it is still rising at one of those limits. At 600 K its coefficient is under 100 μV/K in size, so the carriers' own conduction of heat would leave a poor thermoelectric.", "The remaining notes are on the crystal's structure and ground state.", "At its size, the gap in r²SCAN+rVV10 is typically 20 to 40% too narrow, by our tests, and can be under half the real one."]}, "run_times": {"this_property": ["r²SCAN single point, 2 runs (12 atoms): 10 s (49 k-points) and 19 s (225 k-points) on 4 vCPUs (AMD EPYC).", "r²SCAN single point with band energies (12 atoms, 144 k-points, bands at 122 k-points): 15 s on 16 vCPUs (AMD EPYC).", "r²SCAN single point with band energies, 2 runs (12 atoms, 144 k-points): 19 s (bands at 21 k-points) and 24 s (bands at 38 k-points) on 4 vCPUs (AMD EPYC).", "r²SCAN+SOC single point with band energies, 4 runs (12 atoms, 144 k-points): from 13 s (bands at 5 k-points) to 46 s (bands at 52 k-points) on 16 vCPUs (AMD EPYC), summing to 95 s.", "Gaussian-process model of a hybrid's correction to the bands, 4 runs: 1 to 2 s each on 4 vCPUs (Intel Xeon), summing to 6 s.", "HSE06+SOC single point with band energies, 3 runs (12 atoms, 25 k-points, light settings): from 4.0 min (bands at 12 k-points) to 5.4 min (bands at 18 k-points) on 16 vCPUs (AMD EPYC), summing to 14 min.", "r²SCAN+SOC single point with band energies, 5 runs (12 atoms, 144 k-points): from 88 s to 2.6 min (both of those: bands at 93 k-points) on 16 vCPUs (Intel Xeon), summing to 9.5 min.", "BoltzTraP2, band interpolation and Boltzmann transport, 3 runs (12 atoms, 20 bands): from 30 s (264 irreducible k-points) to 1.8 min (516 irreducible k-points) on 4 vCPUs (AMD EPYC), summing to 3.9 min.", "Together these used 7.0 vCPU-hours."]}}